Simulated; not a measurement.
{"formula": "Yb3Re2O10", "space_group": "C2/m", "property": "magnetic ground state among collinear orders", "method": {"name": "r²SCAN", "program": "dft", "known_error": "On compounds of Ce, Yb and the actinides in our tests, it told rightly whether a magnet has a net moment or is an antiferromagnet in 29 of 41, and gave moments to 30 of 43 that have no magnetic order. Its competing phases and elements may have used any of our builds. Put on one zero, their energies agreed within 0.13 meV per atom in nine of ten, but about one magnetic run in fifty ended in another state."}, "notes": ["The moments are spins alone, and a site's is that within a sphere whose radius is about 0.4 of its atom's shortest bond.", "A label such as Yb1 counts that element's sites, in the structure's order.", "The values with spin–orbit coupling rest on a further run, with no atom moved and the spins started along c. All the others leave it out.", "r²SCAN binds trivalent Yb too weakly, by about 0.6 eV for each Yb atom beyond its usual error, and divalent YbCl₂ by 0.4, in our tests against measurement. It also puts Yb's filled 4f levels too high, which narrows the gap of a compound of divalent Yb or closes it.", "r²SCAN can give a metal moments that are too large, or that the real one lacks, and can choose the wrong order."], "caution": "Some of these results are doubtful; see the notes after them.", "values": {"magnetic_order": "ferromagnetic", "kind_of_order_is_decided_in_this_method": false, "net_moment_μB_per_formula_unit": 2.0, "magnetisation_T": 0.13, "site_moments_μB": {"Yb1": 0.68, "Yb2": 0.64}, "spin_polarisation_at_fermi_level_percent": -100, "whole_band_gap_of_the_insulating_spin_eV": 0.97, "with_spin_orbit": {"sizes_of_spin_moments_μB": {"Yb": 0.57}, "net_spin_moment_μB_per_formula_unit": 1.7}, "without_it_on_the_same_k_points": {"sizes_of_spin_moments_μB": {"Yb": 0.66}, "net_spin_moment_μB_per_formula_unit": 2.0}, "list_of_orders": [{"order": "parallel spins", "energy_meV_per_magnetic_atom": 0}, {"order": "spins opposed in none of the Yb2–Yb2 pairs at 3.63 Å, none at 3.80 Å, half of the Yb1–Yb2 pairs at 3.95 Å and all of the Yb2–Yb2 pairs at 6.52 Å", "energy_meV_per_magnetic_atom": 1.3}, {"order": "spins opposed in all of the Yb2–Yb2 pairs at 3.63 Å, all at 3.80 Å, half of the Yb1–Yb2 pairs at 3.95 Å and none of the Yb2–Yb2 pairs at 6.52 Å", "energy_meV_per_magnetic_atom": 1.5}]}, "structure": {"cell": {"a": 7.604, "b": 7.39, "c": 6.957, "beta": 112.62}, "sites": [["Yb", "2a", 0, 0, 0], ["Yb", "4h", 0, 0.2543, 0.5], ["Re", "4i", 0.3636, 0, 0.8171], ["O", "4i", 0.0942, 0, 0.7155], ["O", "4i", 0.3332, 0, 0.5228], ["O", "4i", 0.3414, 0, 0.0856], ["O", "8j", 0.1202, 0.2553, 0.2105]], "relaxed_in": "r²SCAN", "starting_structure": "a guess, made by putting other elements into another crystal's structure, and relaxing or resizing it with learned potentials"}, "ground_state": {"method": "r²SCAN", "program": "dft", "energy_above_hull_meV_per_atom": 61}, "notes_on_the_results": {"notes": ["By their coarse meshes of k-points, the list's energies can be several meV off.", "The polarisation is averaged over about 0.1 eV, and is negative since it favours the minority spin.", "The magnetic order is undecided, since the lowest states are too close to rank with confidence. One of them has opposed spins and no net moment, and the values are for another.", "This is the lowest state found from 15 collinear starts. The list's distances and energies, per Yb, are from rougher runs with fewer k-points, on the structure relaxed from parallel spins. With the full k-points, and relaxed only where that promised a gain, the best other state lies 1.3 meV per Yb higher. The list leaves out further states, from +1.6 up.", "It is a half-metal, with its gap in the majority spin.", "With an open 4f shell on Yb, the crystal may really have a gap: in our tests r²SCAN left none in NaYbS₂, to which HSE06 gave 2.2 eV."]}}